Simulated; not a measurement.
{"formula": "BeS", "space_group": "F-43m", "property": "relaxed structure and ground state", "method": {"name": "BEEF-vdW", "program": "VASP 6.6.1", "in_general": "The crystal is relaxed with density functional theory in VASP, a plane-wave PAW code, using BEEF-vdW, a nonlocal van der Waals functional that was trained on molecules, solids and surfaces, with spin. DFT starts from a learned potential's guess (PET-MAD or PET-OMat) where that lies near the starting structure, and from the starting structure too where the guess goes far. A few collinear magnetic orders are tried wherever a moment survives, and the relaxation keeps the starting symmetry unless such an order lowers it. All this is at 0 K, for perfectly ordered crystals, without zero-point energy, spin–orbit coupling or a Hubbard U. VASP gives the energies, forces and stresses, and our own optimiser moves the atoms and the cell, with the stress corrected for the finite cutoff."}, "values": {"volume_Å3_per_atom": 14.57, "density_g_per_cm3": 2.34, "formation_energy_eV_per_atom": -1.083, "band_gap_eV": 3.44, "least_direct_gap_eV": 5.79, "magnetic_order": "none"}, "structure": {"cell": {"a": 4.885}, "sites": [["Be", "4a", 0, 0, 0], ["S", "4c", 0.25, 0.25, 0.25]], "relaxed_in": "BEEF-vdW", "starting_structure": "a measured one from the Crystallography Open Database", "before_relaxation": {"space_group": "F-43m", "cell": {"a": 4.85}, "sites": [["Be", "4a", 0, 0, 0], ["S", "4c", 0.25, 0.25, 0.25]]}}, "measured": ["Measured at an unlisted temperature: a = 4.850 Å (Wyckoff, Crystal Structures, volume 1, 1963; COD 9008836). That cell is probably in the old kX units, and so may be 0.2% too short. The relaxed volume is 2.2% larger."], "notes_on_the_results": {"notes": ["Relaxed BeS: space group F-43m, 2 atoms in the primitive cell, 14.57 Å³ per atom, 2.34 g/cm³", "Neighbours: Be has 4 S at 2.12 Å [BeS₄ tetrahedron]. S has 4 Be at 2.12 Å. The shortest Be–Be distance is 3.45 Å.", "Formation energy: −1.083 eV per atom, from hcp Be (space group P6_3/mmc) and orthorhombic S₈ (space group Fddd).", "Magnetism: no moments survive from a start with parallel spins.", "Band gap (BEEF-vdW): 3.44 eV, indirect, from Γ to X. The least direct gap is 5.79 eV, at a point near k = (0.1, 0.05, 0). Here k is in the reciprocal axes of the conventional cell."]}, "run_times": {"this_calculation": ["VASP, BEEF-vdW single point, 2 runs (2 atoms): 6 s (9×9×9 k-mesh) and 9 s (6×6×6 k-mesh, spin-polarised, light settings) on 16 vCPUs.", "The learned potential PET-OMat, finite-difference Hessian to precondition DFT's relaxation (2 atoms): 11 s on 4 vCPUs (Intel Xeon).", "VASP, BEEF-vdW relaxation (2 atoms, 6×6×6 k-mesh, 3 steps): 14 s on 16 vCPUs (AMD EPYC).", "VASP, BEEF-vdW single point with band energies (2 atoms, 7×7×7 k-mesh, bands at 132 k-points): 29 s on 16 vCPUs (AMD EPYC).", "Together these used 16 vCPU-minutes."]}}